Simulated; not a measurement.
{"formula": "Zr2Co2Sn", "space_group": "Cmmm", "property": "magnetocrystalline anisotropy and orbital moments", "method": {"name": "r²SCAN with spin–orbit coupling, in the projected form, by second variation, summed by tetrahedra", "program": "dft", "known_error": "On 20 ferromagnetic metals in our tests, given their measured structures and orders, it had the measured easy direction for 16 and the anisotropy constant within a factor of two for 10, but another order can reverse its sign. r²SCAN has no unique form for spins that can tilt. On 60 random magnets with small cells, in the DFT code but with smearing, older PAW data and coarser k-meshes, the spin–orbit part in its multicollinear form, which we trust less, differed from the projected form's by a median of 21%, and had the other sign for 6. In the projected form, second variation came within 10% of self-consistent runs for 56 of the 58 of those that had both."}, "notes": ["The anisotropy is for 0 K, and includes the dipolar energy. We haven't tested the orbital moments against measurements.", "The remaining notes are on the crystal's structure and ground state.", "r²SCAN puts the magnetic metals Cr, Fe and Co too low in energy beside many of their compounds, so one that has been made can seem unstable, most of all where that element is among its competing phases.", "A non-collinear magnetic order, of which none was calculated, may be lower.", "r²SCAN can give a metal moments that are too large, or that the real one lacks, and can choose the wrong order."], "caution": "The crystal's structure or ground state is in some doubt; see the notes after the results.", "structure": {"cell": {"a": 4.014, "b": 13.277, "c": 3.32}, "sites": [["Zr", "4i", 0, 0.1394, 0], ["Co", "4j", 0, 0.3011, 0.5], ["Sn", "2c", 0.5, 0, 0.5]], "relaxed_in": "r²SCAN", "starting_structure": "a calculated one from the Alexandria database"}, "values": {"anisotropy_constant_MJ_per_m3": 0.36, "anisotropy_energy_meV_per_magnetic_atom": 0.1, "easy_axis": "[1 0.09 0]", "hard_axis": "[1 −1 0]", "direction_is_clear_of_the_k_point_error": true, "orbital_moments_μB": {"spins along [1 0.09 0]": {"Co": 0.061}, "spins along c": {"Co": 0.05}}}, "ground_state": {"method": "r²SCAN", "program": "dft", "energy_above_hull_meV_per_atom": 48, "magnetic_order": "antiferromagnetic"}, "notes_on_the_results": {"notes": ["In the calculated order, spins are opposed in half of the Co–Co pairs at 2.42 Å and in none at 3.32 Å. The real crystal's pattern can be another.", "Spin–orbit coupling is added to the collinear state by second variation. In r²SCAN the spin moments within atomic spheres are Co ±1.23 μB.", "The easiest direction is [1 0.09 0]. Spins along c cost 0.100 meV per magnetic atom more, and along [1 −1 0], the hardest, 0.110. The barrier between the first two is K = 0.364 MJ/m³, to within about 0.010 from the k-points and how they are summed. The order has less symmetry than the crystal, and this is for the domain whose spins are reversed by the shortest step along [1 −1 0] and kept by that along [110].", "In meV per magnetic atom, the energy along c less that along [1 0.09 0] is made of +0.110 from spin–orbit coupling in second variation with smearing, +0.000 from removing the smearing and −0.010 from the dipolar fields between the atoms (without a sample's shape). Half the change in each element's spin–orbit energy is Zr +0.016, Co +0.096, Sn −0.002. That splits what two elements cause together equally between them, and would add up to the first part if second order were exact.", "Orbital moments are means over a site's atoms, projected on orthogonalised (Löwdin) atomic orbitals, in second variation, and positive where parallel to the atom's spin.", "The dipolar part is summed over the spin density of the run without spin–orbit coupling. It leaves out each atom's field on itself, taking an atom to be all the points that lie nearest to it. With touching spheres as the atoms, it would be −0.008 meV per magnetic atom, in place of −0.010.", "In its projected form, r²SCAN sees the spin density only along the direction that is being tested, so a tilt of the spins away from that direction has no exchange field.", "The finest k-mesh has 2,112 points. The directions' energies are summed on it by tetrahedra, which have no smearing but converge more slowly with the k-mesh. The density, the spin and orbital moments and the elements' shares have a Gaussian smearing of 0.1 eV. The PAW data and the cutoff, of 561 eV, are the defaults of the DFT code.", "The remaining notes are on the crystal's structure and ground state.", "Another structure of this formula, one built by analogy in space group P4/mbm, lies 28 meV per atom below the crystal.", "In its magnetic order, a distortion strains the crystal by up to 0.6% and shifts atoms by up to 0.03 Å, which is averaged out in the structure that is given."]}, "run_times": {"this_property": ["r²SCAN single point (10 atoms, 264 k-points, spin-polarised): 20 s on 8 vCPUs (Intel Xeon).", "NumPy and SciPy, dipolar sum over the spin density: 3 s on 8 vCPUs (Intel Xeon).", "r²SCAN single point with force-theorem magnetic anisotropy, continued from the converged state (10 atoms, 264 k-points, 2,112-point k-mesh for the non-self-consistent bands, spin-polarised): 4.7 min on 8 vCPUs (Intel Xeon).", "Together these used 41 vCPU-minutes."]}}